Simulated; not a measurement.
{"title": "Infrared bands before and after a step. Cl* + H* → HCl(g), at two bonded surface atoms (Si–Cl and Si–H) on otherwise H-covered Si(110)", "sort": "recombinative desorption", "process": "epitaxy on Si from the vapour, or its doping, pretreatment or contamination", "equation": "Cl* + H* → HCl(g)", "surface": "H-covered Si(110): unreconstructed. Each dangling bond bears H, except at the reacting site. The site is two bonded surface atoms (Si and Si), of which the first bears Cl and the second H. In the equation, * marks a group on the surface.", "series": [{"series": "recombinative desorption, as the reaction changes (crystal: Si; face: (110); cover of the other sites: H; site: two bonded surface atoms)", "what_changes": "the reaction", "here": "Cl* + H* → HCl(g), at two bonded surface atoms (Si–Cl and Si–H)"}, {"series": "recombinative desorption, as the face changes (reaction: Cl* + H* → HCl(g); crystal: Si; cover of the other sites: H)", "what_changes": "the face", "here": "(110), at two bonded surface atoms (Si–Cl and Si–H)"}, {"series": "recombinative desorption, as the crystal changes (reaction: Cl* + H* → HCl(g); face: (110); cover of the other sites: H; site: two bonded surface atoms)", "what_changes": "the crystal", "here": "Si, at two bonded surface atoms (Si–Cl and Si–H)"}, {"series": "recombinative desorption, as the site changes (reaction: Cl* + H* → HCl(g); crystal: Si; face: (110); cover of the other sites: H)", "what_changes": "the site", "here": "at two bonded surface atoms (Si–Cl and Si–H)"}, {"series": "recombinative desorption, as the site's atoms change (reaction: Cl* + H* → HCl(g); crystal: Si; face: (110); cover of the other sites: H; site: two bonded surface atoms)", "what_changes": "the site's atoms", "here": "at two bonded surface atoms (Si–Cl and Si–H)"}], "method": {"structures": "The slab has 5 atomic layers, and was built at the bulk's r²SCAN+rVV10 lattice constants. Its lowest layer is held, as is the underside's ending of H. The top's reconstruction and cover were chosen, and weren't tested against others. A learned potential (or in a few steps a rule) proposed the step's product, and r²SCAN+rVV10 in our DFT code relaxed it and the surface before the step. Lower forms may exist. The periodic cell is 11.53 by 10.87 Å at 90°, with about 10 Å of vacuum along z. For this record each method relaxed all but the 24 held atoms again, in that same cell, by our quasi-Newton optimiser on VASP's forces, to 0.015 eV/Å unless a doubt says otherwise.", "dft": "Plane-wave PAW DFT in VASP 6.6.1, with a cutoff of 520 eV, a 2×2 mesh of k-points shifted from Γ by 0.5 and 0.5 of a step, Gaussian smearing of 0.02 eV, a dipole correction, and no spin unless a note says so. A value is r²SCAN+rVV10's unless it names another method.", "vibrations": "Each method's force constants are from central differences of its forces, at ±0.03 Å, or ±0.015 Å for an H on C, N, O, F or another H. Only the atoms whose positions are listed move: the added and the reacting groups, some other groups whose bond to H the step stretches, shortens or turns, and some of the atoms that hold them. The others are held in place, and atoms that a translation of the slab relates share their constants.", "bands": "A band gathers nearby modes with one assignment, and gives their summed intensity and their mean wavenumber, weighted by the intensities of r²SCAN+rVV10's modes. Another method's modes, and those with every moving H replaced by D, are matched by overlap, and left out where that is poor. Modes under 300 cm⁻¹ aren't given, nor the slab's own, nor most that are dark because like groups move out of phase. A band's coupling is the kinetic energy that the held neighbours would have as free masses, as a share of its own. It's stated from 4%, where the band is less sure, and the band is left out from 8%, or from 30% for a ligand's own motion. Some that are given still lie among the slab's own phonons, and would mix with them.", "assignments": "Our code makes the assignments, by each bond's share of the potential energy and the bends' kinetic energies. Shares are rough for bends, and for bonds in a ring or a bridge, so a name with a share under half is unsure too. “On” lists a group's bonded neighbours, and a dash says nothing of a bond's order. A force constant is the Cartesian one between the bond's two atoms, along the bond, and not a valence one.", "intensities": "An intensity is the usual double-harmonic one, per mole of cells, for only the named directions of the field. The normal one is from the slope of the whole cell's dipole, so it includes the slab's screening, and is that for a field in the vacuum. That slope is found from the forces in fields of ±0.1 V/Å. The in-plane one sums both directions, from PBEsol's Born charges by perturbation theory, with no dipole correction. These are rough on so few k-points, and what their sum misses zero by is taken off the slab's own heavy atoms. ", "anharmonicity": "“With anharmonicity” is an estimate for stretches of H, which takes each bond as a Morse oscillator whose exponent is from DFT's forces at ±0.06 Å, with one exponent for all of a carbon's H. It's rough for hydrogen-bonded groups."}, "known_errors": ["Against 31 measured bands of groups on semiconductors, r²SCAN+rVV10's wavenumbers (with anharmonicity for stretches of H, and otherwise harmonic) are a median 0.6% off, or 12 cm⁻¹, with 12 too high. 30 are within 6%, and the worst is 7% off. Of 23 differences of 20 cm⁻¹ or more between like bands, 23 have the right sign, and their median error is 30%. That passed our marks, which were a median of 2.5%, nine in ten within 6%, four signs in five, and differences to 50%.", "Intensities weren't checked on surfaces. In 21 measured bands of 8 small gases, r²SCAN+rVV10's are a median 18% off, and lie between 0.7 and 1.6 times the measured ones, which are themselves unsure by 10 to 20%.", "On 10 structures, letting one more shell of atoms move moved the bands above 1200 cm⁻¹ by a median of under 0.1% (at most 0.9%), and moved or split the lower ones by a median 0.7% (at most 7.4%). The former's intensities of over 10 km/mol changed by a median of under 1% (at most 87%).", "On 10 structures, a cutoff of 800 eV with finer grids (or on a metal a finer k-mesh and semicore shells) moved the bands above 1200 cm⁻¹ by a median 0.4% (at most 0.9%), and moved or split the lower ones by a median 0.2% (at most 2.1%). The former's intensities of over 10 km/mol changed by a median 3% (at most 25%).", "Wavenumbers are unscaled, and are for this one structure at rest, with its periodic images moving in phase. Overtones, Fermi resonances, line widths, temperature, other conformers and sites, and coupling to groups that are held are all left out."], "before_the_step": {"moving_atoms": "Si₄H₃Cl", "modes_given": "10 of 24", "bands": [{"assignment": "Si–H stretch of SiH on three Si", "at": "Si2 Si8 Si9", "modes": 3, "harmonic_per_cm": {"r²SCAN+rVV10": 2165, "rev-vdW-DF2": 2091, "PBEsol": 2098}, "range_per_cm": [2152, 2175], "with_anharmonicity_per_cm": 2086, "harmonic_with_D_per_cm": 1557, "bond_Å": {"r²SCAN+rVV10": 1.492, "rev-vdW-DF2": 1.504, "PBEsol": 1.506}, "force_constant_eV_per_Å2": 16.1}, {"assignment": "bend of SiH on three Si", "at": "Si2 Si8 Si9", "modes": 6, "harmonic_per_cm": {"r²SCAN+rVV10": 627, "rev-vdW-DF2": 606, "PBEsol": 589}, "range_per_cm": [611, 641], "harmonic_with_D_per_cm": 462}, {"assignment": "Si–Cl stretch of Cl on Si", "at": "Cl84", "mixed_with": "motion of the slab's own bonds (16%)", "modes": 1, "harmonic_per_cm": {"r²SCAN+rVV10": 509, "rev-vdW-DF2": 488, "PBEsol": 500}, "harmonic_with_D_per_cm": 524, "bond_Å": {"r²SCAN+rVV10": 2.09, "rev-vdW-DF2": 2.109, "PBEsol": 2.095}, "force_constant_eV_per_Å2": 12.7}], "agreement": "rev-vdW-DF2's wavenumbers lie a mean 3.6% below r²SCAN+rVV10's, and it agrees on the order of 1 of 1 pair of bands 20 to 200 cm⁻¹ apart. PBEsol's wavenumbers lie a mean 3.6% below r²SCAN+rVV10's, and it agrees on the order of 1 of 1 pair of bands 20 to 200 cm⁻¹ apart.", "positions_Å": "Si2 3.83 1.34 13.61; Si5 5.77 2.66 13.59; Si8 3.83 6.82 13.63; Si9 7.70 6.82 13.63; H78 3.79 5.97 14.85; H79 7.74 5.97 14.85; H83 3.85 0.48 14.83; Cl84 5.77 3.78 15.36"}, "after_the_step": {"moving_atoms": "Si₂H₂", "modes_given": "6 of 12", "bands": [{"assignment": "Si–H stretch of SiH on three Si", "at": "Si8 Si9", "modes": 2, "harmonic_per_cm": {"r²SCAN+rVV10": 2141, "rev-vdW-DF2": 2066, "PBEsol": 2081}, "with_anharmonicity_per_cm": 2060, "harmonic_with_D_per_cm": 1539, "bond_Å": {"r²SCAN+rVV10": 1.496, "rev-vdW-DF2": 1.509, "PBEsol": 1.509}, "force_constant_eV_per_Å2": 15.7}, {"assignment": "bend of SiH on three Si", "at": "Si8 Si9", "modes": 4, "harmonic_per_cm": {"r²SCAN+rVV10": 626, "rev-vdW-DF2": 603, "PBEsol": 590}, "range_per_cm": [617, 636], "harmonic_with_D_per_cm": 468}], "agreement": "rev-vdW-DF2's wavenumbers lie a mean 3.6% below r²SCAN+rVV10's. PBEsol's wavenumbers lie a mean 4.3% below r²SCAN+rVV10's.", "positions_Å": "Si8 3.84 6.81 13.62; Si9 7.69 6.80 13.62; H78 3.86 5.91 14.82; H79 7.69 5.91 14.83"}, "difference_spectrum": {"about": "r²SCAN+rVV10's harmonic spectrum of the moving groups alone, after the step less before, for a field along the normal, with Gaussian lines 20 cm⁻¹ wide at half height. These are its largest peaks above 950 cm⁻¹ that come from the bands given, each as the km/mol of one line of the same height. A band that only shifts makes a loss beside a gain, though one of the two can be too low or too weak to be listed. Gases aren't included. Nor are any groups that were held, whose intensities can change by as much or more, as an adsorbate screens or turns them.", "peaks": [{"per_cm": 2175, "mostly": "Si–H stretch of SiH on three Si"}, {"per_cm": 2139, "mostly": "Si–H stretch of SiH on three Si"}], "held_groups": "By PBEsol's forces in fields of ±0.1 V/Å, and with each bond as a local mode, the held bonds' stretches' summed normal intensity goes from 53 to 57 km/mol for 8 Si–H."}, "run_times": ["r²SCAN+rVV10 relaxation in VASP, after a rough warm-up in PBEsol, 2 runs (82 to 84 atoms): 321 to 355 s each on 32 vCPUs (AMD EPYC).", "r²SCAN+rVV10 force constants and dipole derivatives by finite differences in VASP, after a rough warm-up in PBEsol, 3 runs (82 to 84 atoms): 3,425 to 4,351 s each on 32 vCPUs (AMD EPYC, Intel Xeon).", "r²SCAN+rVV10 forces in two fields along the normal in VASP, after a rough warm-up in PBEsol, 2 runs (82 to 84 atoms): 356 to 470 s each on 32 vCPUs (AMD EPYC, Intel Xeon).", "rev-vdW-DF2 relaxation in VASP, after a rough warm-up in PBEsol, 2 runs (82 to 84 atoms): 337 to 1,021 s each on 16 vCPUs (AMD EPYC).", "rev-vdW-DF2 force constants and dipole derivatives by finite differences in VASP, after a rough warm-up in PBEsol, 2 runs (82 to 84 atoms): 2,719 to 6,141 s each on 16 vCPUs (AMD EPYC).", "rev-vdW-DF2 forces in two fields along the normal in VASP, after a rough warm-up in PBEsol, 2 runs (82 to 84 atoms): 415 to 441 s each on 16 vCPUs (AMD EPYC, Intel Xeon).", "PBEsol relaxation in VASP, after a rough warm-up in PBEsol, 2 runs (82 to 84 atoms): 310 to 325 s each on 16 vCPUs (AMD EPYC).", "PBEsol force constants and dipole derivatives by finite differences in VASP, after a rough warm-up in PBEsol, 2 runs (82 to 84 atoms): 1,109 to 2,250 s each on 16 vCPUs (AMD EPYC).", "PBEsol Born charges by perturbation theory in VASP, after a rough warm-up in PBEsol, 2 runs (82 to 84 atoms): 715 to 1,225 s each on 16 vCPUs (AMD EPYC).", "PBEsol forces in two fields along the normal in VASP, after a rough warm-up in PBEsol, 2 runs (82 to 84 atoms): 242 to 275 s each on 16 vCPUs (AMD EPYC)."]}